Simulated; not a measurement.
{"formula": "ZnSc2O4", "space_group": "Fd-3m", "property": "point defect", "of": {"defect": "Mg on Sc's site"}, "method": {"name": "HSE06 supercell at one k-point, with the atoms held where r²SCAN left them after a search in PBEsol, and corrected for its size", "program": "VASP 6.6.1, with our DFT code for the band gap and the permittivities, and pydefect 0.10.1 for the correction", "known_error": "Only two deep acceptors' levels were checked, which were 0.06 and 0.13 eV deeper than measured; it binds localised holes less deeply than our study in r²SCAN, by up to 2 eV in the widest gaps."}, "notes": ["Charges from +1 to −1 were calculated, in a supercell of 84 atoms whose images lie 10.7 Å apart. There, at one mean-value k-point, away from Γ, VASP relaxed nine defect structures with PBEsol, and then, with r²SCAN, the best at each charge that the defect held. A relaxation stops, often at its first step in the second functional, once it is predicted to gain under 4 meV more in the first or 8 meV in the second, and that gain is counted. One that runs out of steps may have up to 50 meV left. The size correction (after Kumagai and Oba) uses a static permittivity of 15.5.", "This Mg has no valence electron left to give once the defect's charge is −1, so at +1 the further holes are on the host's atoms. Only the nearest neighbours are listed, so longer bonds may be left out.", "The remaining notes are on the crystal's structure and ground state.", "The gap in r²SCAN is typically 20 to 30% too narrow, by our tests."], "caution": "Some of these results are doubtful; see the notes after them.", "structure": {"origin_choice": 2, "cell": {"a": 8.727}, "sites": [["Zn", "8a", 0.125, 0.125, 0.125], ["Sc", "16d", 0.5, 0.5, 0.5], ["O", "32e", 0.2587, 0.2587, 0.2587]], "relaxed_in": "r²SCAN", "starting_structure": "a calculated one from the Open Quantum Materials Database"}, "values": {"host_band_gap_eV": 4.88, "stable_charges": null, "transition_levels": [{"charges": "+1/0", "above_valence_band_eV": null, "below_conduction_band_eV": null}, {"charges": "0/-1", "above_valence_band_eV": null, "below_conduction_band_eV": null}]}, "ground_state": {"method": "r²SCAN", "program": "our DFT code", "energy_above_hull_meV_per_atom": 41, "magnetic_order": "none"}, "notes_on_the_results": {"notes": ["VASP then ran HSE06 on three of the defect's structures and on the perfect cell, with the atoms held. Those are the states that were stable in r²SCAN or might become so, and the hybrid hasn't tested any other charge. The valence-band top is the perfect cell's highest level, moved by r²SCAN's step from its k-point to the true top, and the gap of 4.9 eV is HSE06's by our DFT code.", "As the Fermi level rises through the gap, the defect's charge seems to go from +1 to 0, then −1. (+1/0) isn't settled: at a charge of 0, the study in r²SCAN, with self-interaction taken out, traps its hole, and the hybrid binds it less than that study does, and by under 0.6 eV if at all, on a structure from that study. The charge of +1 may not be stable at all, since the state at a charge of 0 may lie lower. (0/−1) isn't settled: at a charge of 0, the study in r²SCAN, with self-interaction taken out, traps its hole, and the hybrid binds it less than that study does, and by under 0.6 eV if at all, on a structure from that study. Whatever that state's energy, the charges +1 and −1 cross 0.37 eV above the valence-band top and 4.51 eV below the conduction-band bottom, so the acceptor level is at least that deep.", "Counting from the valence-band top, the study from r²SCAN's energies, in the same gap, has (0/−1) at 0.76 eV. That study's energy at a charge of 0 isn't plain r²SCAN's, whose self-interaction tends to spread a carrier. The trapped hole's energy is taken from its orbital, as calculated in the same structure without that carrier.", "At a charge of −1, it has 6 O at 2.10 Å, where Sc had 6 O at 2.11 Å. At a charge of +1, it has 6 O at 1.96 to 2.26 Å, where Sc had 6 O at 2.11 Å, and lies 0.4 Å off the site, and two O have formed a bond of 1.56 Å.", "With self-interaction taken out, the study in r²SCAN traps a hole 0.76 eV from the valence-band top, at a charge of 0. Methods can differ by half an eV or more on such a carrier, even on one structure.", "These further numbers aren't settled. A state at a charge of 0 isn't counted, since a carrier is bound less than in r²SCAN with its self-interaction taken out. If it is counted, then by HSE06's own states, at +1, 0 and −1, (+1/0) lies 0.31 eV above the valence-band top, and (0/−1) lies 0.43 eV above the valence-band top.", "No starting structure put a second hole into the first one's distortion, so a state with two may lie lower than any here, which would deepen its level or add one.", "HSE06 often makes so wide a gap too narrow, by a few tenths of an eV or, in the widest, by over 2 eV, so levels may lie further from one edge or both than is given, and one just inside the true gap may be missed."]}, "run_times": {"this_property": ["Our DFT code, r²SCAN single point (14 atoms, 4×4×4 k-mesh): 3 s on 4 vCPUs (AMD EPYC 9R45).", "Our DFT code, HSE06 single point (14 atoms, 3×3×3 k-mesh): 9 s on 16 vCPUs (AMD EPYC).", "Our DFT code, r²SCAN single point with band energies (14 atoms, 5×5×5 k-mesh, bands at 4 k-points): 6 s on 4 vCPUs (Intel Xeon Platinum 8375C).", "Our DFT code, r²SCAN DFPT Γ-point phonons, permittivity and Born charges with their ground state (14 atoms, 4×4×4 k-mesh, further k-points of its own for the field's response): 87 s on 4 vCPUs (Intel Xeon Platinum 8375C).", "pydefect, finite-size charge corrections, 16 runs: 2 to 3 s each on 4 vCPUs (AMD EPYC), summing to 38 s.", "Its runs, timed or not, include those on the perfect crystal, and the semilocal search for the defect's structures."]}}